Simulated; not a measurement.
{"material": "monolayer MoTe₂ on Pt₃Sn(111)", "family": "contacts to monolayer semiconductors", "design": {"channel": "MoTe2", "contact": "Pt3Sn", "face": null}, "system": "monolayer MoTe₂ on Pt₃Sn(111)", "channel": "MoTe₂", "contact": "Pt₃Sn", "contact_structure": "L1₂", "contact_face": "(111)", "method": "One unstrained sheet on a slab of the contact, relaxed in r²SCAN+rVV10 by our DFT code, with 0.1 eV of Gaussian smearing, from a structure that the learned potential PET-MAD had chosen and relaxed. The free sheet's HSE06 band edges, with spin–orbit shifts from r²SCAN in VASP, are placed by the electrostatic potential at the sheet's innermost atoms. The values are the cells' weighted mean.", "check_against_measurements": {"summary": "Against published spectra of 18 monolayers on clean conductors (such as those of Bruix et al.), hole barriers were 0.20 eV off (root mean square, and 0.64 at worst), and the change from one channel to another 0.13 eV off, while three monolayer transistors' electron barriers (Xing et al. and Liu et al.) were 0.16 to 0.63 eV under the calculated ones. The change from one contact to another is much less sure: in those spectra it was 0.23 eV off, no better than predicting no change (0.20), and in devices, mostly of thicker flakes that were calculated as one sheet, it was 0.34 eV off against 0.42, a gain that rests on one laboratory's series, with only 5 of 14 large calculated changes measured at half their size or more. One more measured contact gave no result, as its relaxation didn't settle. A later comparison, with one spectrum each of MoSSe, WSSe, PtTe₂, phosphorene, arsenene and PbI₂ (such as that of Sakano et al.), was worse: their hole barriers were 0.38 eV off (0.73 for phosphorene), and a change of channel 0.41 eV, against 0.73 for predicting none. Beyond those, only the dichalcogenides of Mo and W, PtSe₂, InSe and GaSe were compared. The other properties, the metallic compounds and most of the other contacts weren't.", "properties": {"electron barrier": {"bar": "missed, with an error of 0.23 eV in a change of contact in spectra, against 0.20 for predicting no change, though it met the bar in devices and, over all the spectra, for a change of channel", "least_change_taken_as_resolved": "0.45 eV"}, "hole barrier": {"bar": "missed, with an error of 0.23 eV in a change of contact in spectra, against 0.20 for predicting no change, though it met the bar in devices and, over all the spectra, for a change of channel", "least_change_taken_as_resolved": "0.45 eV"}}, "failed": {"a barrier's change between two contacts, against spectra": "an error in a change of 0.23 eV, against a bar of 0.40 and 0.20 for predicting no change, though it beat that against devices"}}, "limits": "This is an ideal, clean and static contact to an undoped sheet, unlike a metal that is evaporated straight onto one. The free sheet's edges are moved rigidly, which leaves out the contact's screening of the gap and the mixing of their states. Barriers read from transistors can be far lower. Only pure Fe, Co and Ni have spin, and no charge density wave is looked for, though a contact's free top layer can relax into one. The sheet can shift one thin slab's work function by up to about 0.3 eV.", "caution": "Some of these results are doubtful; see the notes after them.", "definitions": "The electron barrier is the sheet's conduction edge less the Fermi level, and the hole barrier the Fermi level less its valence edge. The spacing is between the two facing planes of atoms. The work of separation parts the two without letting either relax.", "free_sheet": {"structure": "2H", "lattice_A": [3.539, 3.539], "ionisation_energy_eV": 5.079, "electron_affinity_eV": 3.703}, "values": {"electron_barrier_eV": 0.661, "hole_barrier_eV": 0.715, "work_function_of_slab_underside_eV": 5.263, "vacuum_level_change_on_adding_sheet_eV": -0.945, "rigid_work_of_separation_J_per_m2": 1.122, "spacing_between_outer_planes_A": 2.726}, "cells": [{"contact_thickness": "4 planes", "contact_strains": [0.0282, 0.0282], "area_A2": 206.06, "weight": 0.5, "values": {"electron_barrier_eV": 0.66, "hole_barrier_eV": 0.716, "work_function_of_slab_underside_eV": 5.28, "vacuum_level_change_on_adding_sheet_eV": -0.963, "rigid_work_of_separation_J_per_m2": 1.119, "spacing_between_outer_planes_A": 2.721}, "largest_force_eV_per_A": 0.036, "structure_from_learned_potential": {"cell_A": [[-1.769, -15.323, 0.0], [12.386, -9.194, 0.0], [0.0, 0.0, 27.268]], "symbols": ["Mo", "Te", "Te", "Mo", "Te", "Te", "Mo", "Te", "Te", "Mo", "Te", "Te", "Mo", "Te", "Te", "Mo", "Te", "Te", "Mo", "Te", "Te", "Mo", "Te", "Te", "Mo", "Te", "Te", "Mo", "Te", "Te", "Mo", "Te", "Te", "Mo", "Te", "Te", "Mo", "Te", "Te", "Mo", "Te", "Te", "Mo", "Te", "Te", "Mo", "Te", "Te", "Mo", "Te", "Te", "Mo", "Te", "Te", "Mo", "Te", "Te", "Pt", "Pt", "Pt", "Pt", "Pt", "Pt", "Pt", "Pt", "Pt", "Pt", "Pt", "Pt", "Pt", "Pt", "Pt", "Pt", "Pt", "Pt", "Pt", "Pt", "Pt", "Sn", "Sn", "Sn", "Sn", "Sn", "Sn", "Sn", "Pt", "Pt", "Pt", "Pt", "Pt", "Pt", "Pt", "Pt", "Pt", "Pt", "Pt", "Pt", "Pt", "Pt", "Pt", "Pt", "Pt", "Pt", "Pt", "Pt", "Pt", "Sn", "Sn", "Sn", "Sn", "Sn", "Sn", "Sn", "Pt", "Pt", "Pt", "Pt", "Pt", "Pt", "Pt", "Pt", "Pt", "Pt", "Pt", "Pt", "Pt", "Pt", "Pt", "Pt", "Pt", "Pt", "Pt", "Pt", "Pt", "Sn", "Sn", "Sn", "Sn", "Sn", "Sn", "Sn", "Pt", "Pt", "Pt", "Pt", "Pt", "Pt", "Pt", "Pt", "Pt", "Pt", "Pt", "Pt", "Pt", "Pt", "Pt", "Pt", "Pt", "Pt", "Pt", "Pt", "Pt", "Sn", "Sn", "Sn", "Sn", "Sn", "Sn", "Sn"], "positions_A": [[13.667, -42.495, 18.434], [13.654, -40.464, 20.242], [13.719, -40.449, 16.581], [11.911, -39.435, 18.42], [11.896, -37.401, 20.227], [11.837, -37.432, 16.582], [10.112, -36.434, 18.447], [10.185, -34.311, 20.184], [10.161, -34.31, 16.787], [18.974, -45.557, 18.43], [18.948, -43.51, 20.22], [19.042, -43.526, 16.619], [17.201, -42.495, 18.377], [17.211, -40.48, 20.219], [17.177, -40.388, 16.618], [15.422, -39.472, 18.461], [15.393, -37.348, 20.184], [15.4, -37.372, 16.781], [13.56, -36.284, 18.402], [13.666, -34.327, 20.248], [13.665, -34.326, 16.371], [12.021, -33.252, 18.403], [11.887, -31.254, 20.227], [11.89, -31.189, 16.58], [10.117, -30.246, 18.418], [10.143, -28.211, 20.237], [10.164, -28.161, 16.678], [20.714, -42.467, 18.46], [20.742, -40.437, 20.237], [20.728, -40.506, 16.578], [18.973, -39.432, 18.427], [18.97, -37.413, 20.262], [18.974, -37.41, 16.633], [17.263, -36.344, 18.444], [17.217, -34.32, 20.224], [17.268, -34.353, 16.583], [15.412, -33.437, 18.401], [15.417, -31.321, 20.185], [15.434, -31.3, 16.782], [13.614, -30.196, 18.446], [13.688, -28.19, 20.268], [13.68, -28.18, 16.639], [11.932, -27.163, 18.468], [11.901, -25.104, 20.237], [11.852, -25.118, 16.681], [10.097, -24.08, 18.464], [10.107, -22.052, 20.267], [10.105, -22.057, 16.632], [20.731, -36.402, 18.462], [20.722, -34.335, 20.236], [20.756, -34.375, 16.669], [18.975, -33.292, 18.416], [18.989, -31.268, 20.235], [18.938, -31.214, 16.586], [17.238, -30.224, 18.463], [17.226, -28.176, 20.224], [17.157, -28.251, 16.622], [0.083, -0.027, 13.872], [1.247, -5.838, 13.952], [2.592, -11.378, 13.895], [6.747, -7.378, 13.885], [3.715, -16.997, 13.92], [8.116, -13.128, 13.961], [9.23, -18.898, 13.966], [0.519, -13.306, 13.956], [3.386, -3.712, 13.963], [4.634, -9.352, 13.896], [7.176, -20.886, 13.914], [6.061, -15.196, 13.965], [10.21, -11.066, 13.882], [-0.9, -7.756, 13.889], [9.987, -21.706, 13.961], [0.558, -2.919, 13.882], [1.864, -8.597, 13.893], [4.439, -19.764, 13.972], [3.26, -14.185, 13.888], [7.333, -10.202, 13.954], [8.81, -15.969, 13.91], [0.995, -16.196, 13.781], [4.037, -6.508, 13.802], [5.364, -12.286, 13.803], [9.599, -8.324, 13.779], [6.574, -17.956, 13.751], [10.872, -14.009, 13.78], [-0.301, -10.543, 13.805], [8.341, -22.036, 11.612], [11.375, -12.405, 11.612], [0.253, -8.902, 11.612], [4.55, -4.962, 11.612], [1.517, -14.594, 11.612], [5.814, -10.653, 11.612], [7.078, -16.345, 11.612], [10.49, -20.066, 11.612], [1.138, -1.24, 11.612], [2.401, -6.932, 11.612], [4.929, -18.315, 11.612], [3.665, -12.624, 11.612], [7.962, -8.683, 11.612], [9.226, -14.375, 11.612], [7.71, -19.191, 11.612], [10.743, -9.559, 11.612], [-0.379, -6.056, 11.612], [2.149, -17.44, 11.612], [0.885, -11.748, 11.612], [5.182, -7.808, 11.612], [6.446, -13.499, 11.612], [-1.264, -13.718, 11.715], [1.769, -4.086, 11.715], [3.033, -9.778, 11.715], [7.33, -5.838, 11.715], [4.297, -15.469, 11.715], [8.594, -11.529, 11.715], [9.858, -17.221, 11.715], [6.066, -19.556, 9.396], [9.1, -9.924, 9.396], [10.364, -15.615, 9.396], [2.275, -2.481, 9.396], [-0.758, -12.113, 9.396], [3.539, -8.172, 9.396], [4.803, -13.864, 9.396], [8.215, -17.585, 9.396], [9.479, -23.277, 9.396], [0.126, -4.451, 9.396], [2.654, -15.834, 9.396], [1.39, -10.143, 9.396], [5.687, -6.202, 9.396], [6.951, -11.894, 9.396], [5.435, -16.71, 9.396], [8.468, -7.078, 9.396], [9.732, -12.77, 9.396], [-0.126, -14.959, 9.396], [10.996, -18.461, 9.396], [2.907, -5.327, 9.396], [4.171, -11.018, 9.396], [8.847, -20.431, 9.33], [11.88, -10.799, 9.33], [0.758, -7.297, 9.33], [3.286, -18.68, 9.33], [2.022, -12.988, 9.33], [6.319, -9.048, 9.33], [7.583, -14.74, 9.33], [3.792, -17.075, 7.18], [6.825, -7.443, 7.18], [8.089, -13.134, 7.18], [0.0, 0.0, 7.18], [9.352, -18.826, 7.18], [1.264, -5.692, 7.18], [2.528, -11.383, 7.18], [5.94, -15.104, 7.18], [7.204, -20.796, 7.18], [10.237, -11.164, 7.18], [0.379, -13.353, 7.18], [-0.885, -7.662, 7.18], [3.412, -3.721, 7.18], [4.676, -9.413, 7.18], [3.16, -14.229, 7.18], [6.193, -4.597, 7.18], [7.457, -10.289, 7.18], [9.984, -21.672, 7.18], [8.721, -15.98, 7.18], [0.632, -2.846, 7.18], [1.896, -8.537, 7.18], [6.572, -17.95, 7.0], [9.605, -8.318, 7.0], [10.869, -14.01, 7.0], [1.011, -16.199, 7.0], [-0.253, -10.508, 7.0], [4.044, -6.567, 7.0], [5.308, -12.259, 7.0]]}, "structure_after_dft": {"cell_A": [[-1.769, -15.323, 0.0], [12.386, -9.194, 0.0], [0.0, 0.0, 27.268]], "symbols": ["Mo", "Te", "Te", "Mo", "Te", "Te", "Mo", "Te", "Te", "Mo", "Te", "Te", "Mo", "Te", "Te", "Mo", "Te", "Te", "Mo", "Te", "Te", "Mo", "Te", "Te", "Mo", "Te", "Te", "Mo", "Te", "Te", "Mo", "Te", "Te", "Mo", "Te", "Te", "Mo", "Te", "Te", "Mo", "Te", "Te", "Mo", "Te", "Te", "Mo", "Te", "Te", "Mo", "Te", "Te", "Mo", "Te", "Te", "Mo", "Te", "Te", "Pt", "Pt", "Pt", "Pt", "Pt", "Pt", "Pt", "Pt", "Pt", "Pt", "Pt", "Pt", "Pt", "Pt", "Pt", "Pt", "Pt", "Pt", "Pt", "Pt", "Pt", "Sn", "Sn", "Sn", "Sn", "Sn", "Sn", "Sn", "Pt", "Pt", "Pt", "Pt", "Pt", "Pt", "Pt", "Pt", "Pt", "Pt", "Pt", "Pt", "Pt", "Pt", "Pt", "Pt", "Pt", "Pt", "Pt", "Pt", "Pt", "Sn", "Sn", "Sn", "Sn", "Sn", "Sn", "Sn", "Pt", "Pt", "Pt", "Pt", "Pt", "Pt", "Pt", "Pt", "Pt", "Pt", "Pt", "Pt", "Pt", "Pt", "Pt", "Pt", "Pt", "Pt", "Pt", "Pt", "Pt", "Sn", "Sn", "Sn", "Sn", "Sn", "Sn", "Sn", "Pt", "Pt", "Pt", "Pt", "Pt", "Pt", "Pt", "Pt", "Pt", "Pt", "Pt", "Pt", "Pt", "Pt", "Pt", "Pt", "Pt", "Pt", "Pt", "Pt", "Pt", "Sn", "Sn", "Sn", "Sn", "Sn", "Sn", "Sn"], "positions_A": [[13.651, -42.5, 18.41], [13.661, -40.478, 20.238], [13.744, -40.464, 16.553], [11.942, -39.467, 18.391], [11.918, -37.429, 20.204], [11.86, -37.447, 16.565], [10.122, -36.474, 18.429], [10.188, -34.331, 20.155], [10.186, -34.34, 16.806], [18.983, -45.597, 18.401], [18.952, -43.526, 20.172], [19.074, -43.541, 16.607], [17.211, -42.507, 18.324], [17.23, -40.492, 20.172], [17.174, -40.371, 16.608], [15.412, -39.488, 18.446], [15.412, -37.357, 20.163], [15.413, -37.361, 16.796], [13.577, -36.245, 18.402], [13.676, -34.339, 20.3], [13.673, -34.342, 16.368], [12.079, -33.304, 18.399], [11.87, -31.274, 20.195], [11.888, -31.216, 16.554], [10.095, -30.268, 18.381], [10.151, -28.224, 20.201], [10.182, -28.163, 16.661], [20.724, -42.456, 18.437], [20.75, -40.448, 20.229], [20.732, -40.535, 16.527], [19.009, -39.435, 18.397], [18.975, -37.43, 20.248], [18.972, -37.415, 16.599], [17.291, -36.347, 18.427], [17.233, -34.308, 20.194], [17.276, -34.351, 16.569], [15.37, -33.468, 18.397], [15.417, -31.324, 20.159], [15.421, -31.315, 16.796], [13.601, -30.197, 18.426], [13.7, -28.207, 20.26], [13.689, -28.203, 16.604], [11.965, -27.196, 18.448], [11.902, -25.12, 20.2], [11.852, -25.131, 16.676], [10.102, -24.065, 18.438], [10.113, -22.059, 20.254], [10.124, -22.061, 16.594], [20.721, -36.429, 18.438], [20.733, -34.349, 20.199], [20.769, -34.402, 16.651], [18.994, -33.275, 18.382], [19.001, -31.28, 20.231], [18.935, -31.21, 16.545], [17.264, -30.254, 18.446], [17.233, -28.182, 20.178], [17.148, -28.285, 16.616], [0.044, 0.017, 13.86], [1.148, -5.794, 13.954], [2.438, -11.318, 13.907], [6.68, -7.369, 13.877], [3.618, -16.923, 13.947], [8.038, -13.117, 13.966], [9.129, -18.923, 13.995], [0.566, -13.414, 13.968], [3.415, -3.8, 13.969], [4.656, -9.506, 13.896], [7.152, -20.988, 13.928], [6.128, -15.265, 13.993], [10.206, -11.11, 13.879], [-0.872, -7.815, 13.885], [10.053, -21.631, 13.966], [0.605, -2.883, 13.875], [1.979, -8.482, 13.9], [4.465, -19.659, 14.003], [3.32, -14.128, 13.878], [7.401, -10.129, 13.964], [8.905, -15.942, 13.924], [0.955, -16.212, 13.774], [4.052, -6.533, 13.814], [5.35, -12.277, 13.814], [9.632, -8.347, 13.767], [6.578, -17.952, 13.759], [10.877, -13.964, 13.769], [-0.286, -10.516, 13.819], [8.341, -22.036, 11.624], [11.375, -12.405, 11.624], [0.253, -8.902, 11.624], [4.55, -4.962, 11.624], [1.517, -14.594, 11.624], [5.814, -10.653, 11.624], [7.078, -16.345, 11.624], [10.49, -20.066, 11.624], [1.138, -1.24, 11.624], [2.401, -6.932, 11.624], [4.929, -18.315, 11.624], [3.665, -12.624, 11.624], [7.962, -8.683, 11.624], [9.226, -14.375, 11.624], [7.71, -19.191, 11.624], [10.743, -9.559, 11.624], [-0.379, -6.056, 11.624], [2.149, -17.44, 11.624], [0.885, -11.748, 11.624], [5.182, -7.808, 11.624], [6.446, -13.499, 11.624], [-1.264, -13.718, 11.682], [1.769, -4.086, 11.682], [3.033, -9.778, 11.682], [7.33, -5.838, 11.682], [4.297, -15.469, 11.682], [8.594, -11.529, 11.682], [9.858, -17.221, 11.682], [6.066, -19.556, 9.417], [9.1, -9.924, 9.417], [10.364, -15.615, 9.417], [2.275, -2.481, 9.417], [-0.758, -12.113, 9.417], [3.539, -8.172, 9.417], [4.803, -13.864, 9.417], [8.215, -17.585, 9.417], [9.479, -23.277, 9.417], [0.126, -4.451, 9.417], [2.654, -15.834, 9.417], [1.39, -10.143, 9.417], [5.687, -6.202, 9.417], [6.951, -11.894, 9.417], [5.435, -16.71, 9.417], [8.468, -7.078, 9.417], [9.732, -12.77, 9.417], [-0.126, -14.959, 9.417], [10.996, -18.461, 9.417], [2.907, -5.327, 9.417], [4.171, -11.018, 9.417], [8.847, -20.431, 9.326], [11.88, -10.799, 9.326], [0.758, -7.297, 9.326], [3.286, -18.68, 9.326], [2.022, -12.988, 9.326], [6.319, -9.048, 9.326], [7.583, -14.74, 9.326], [3.792, -17.075, 7.194], [6.825, -7.443, 7.194], [8.089, -13.134, 7.194], [0.0, 0.0, 7.194], [9.352, -18.826, 7.194], [1.264, -5.692, 7.194], [2.528, -11.383, 7.194], [5.94, -15.104, 7.194], [7.204, -20.796, 7.194], [10.237, -11.164, 7.194], [0.379, -13.353, 7.194], [-0.885, -7.662, 7.194], [3.412, -3.721, 7.194], [4.676, -9.413, 7.194], [3.16, -14.229, 7.194], [6.193, -4.597, 7.194], [7.457, -10.289, 7.194], [9.984, -21.672, 7.194], [8.721, -15.98, 7.194], [0.632, -2.846, 7.194], [1.896, -8.537, 7.194], [6.572, -17.95, 7.01], [9.605, -8.318, 7.01], [10.869, -14.01, 7.01], [1.011, -16.199, 7.01], [-0.253, -10.508, 7.01], [4.044, -6.567, 7.01], [5.308, -12.259, 7.01]]}}, {"contact_thickness": "5 planes", "contact_strains": [0.0282, 0.0282], "area_A2": 206.06, "weight": 0.5, "values": {"electron_barrier_eV": 0.662, "hole_barrier_eV": 0.714, "work_function_of_slab_underside_eV": 5.246, "vacuum_level_change_on_adding_sheet_eV": -0.926, "rigid_work_of_separation_J_per_m2": 1.124, "spacing_between_outer_planes_A": 2.731}, "largest_force_eV_per_A": 0.042, "structure_from_learned_potential": {"cell_A": [[-1.769, -15.323, 0.0], [12.386, -9.194, 0.0], [0.0, 0.0, 29.538]], "symbols": ["Mo", "Te", "Te", "Mo", "Te", "Te", "Mo", "Te", "Te", "Mo", "Te", "Te", "Mo", "Te", "Te", "Mo", "Te", "Te", "Mo", "Te", "Te", "Mo", "Te", "Te", "Mo", "Te", "Te", "Mo", "Te", "Te", "Mo", "Te", "Te", "Mo", "Te", "Te", "Mo", "Te", "Te", "Mo", "Te", "Te", "Mo", "Te", "Te", "Mo", "Te", "Te", "Mo", "Te", "Te", "Mo", "Te", "Te", "Mo", "Te", "Te", "Pt", "Pt", "Pt", "Pt", "Pt", "Pt", "Pt", "Pt", "Pt", "Pt", "Pt", "Pt", "Pt", "Pt", "Pt", "Pt", "Pt", "Pt", "Pt", "Pt", "Pt", "Sn", "Sn", "Sn", "Sn", "Sn", "Sn", "Sn", "Pt", "Pt", "Pt", "Pt", "Pt", "Pt", "Pt", "Pt", "Pt", "Pt", "Pt", "Pt", "Pt", "Pt", "Pt", "Pt", "Pt", "Pt", "Pt", "Pt", "Pt", "Sn", "Sn", "Sn", "Sn", "Sn", "Sn", "Sn", "Pt", "Pt", "Pt", "Pt", "Pt", "Pt", "Pt", "Pt", "Pt", "Pt", "Pt", "Pt", "Pt", "Pt", "Pt", "Pt", "Pt", "Pt", "Pt", "Pt", "Pt", "Sn", "Sn", "Sn", "Sn", "Sn", "Sn", "Sn", "Pt", "Pt", "Pt", "Pt", "Pt", "Pt", "Pt", "Pt", "Pt", "Pt", "Pt", "Pt", "Pt", "Pt", "Pt", "Pt", "Pt", "Pt", "Pt", "Pt", "Pt", "Sn", "Sn", "Sn", "Sn", "Sn", "Sn", "Sn", "Pt", "Pt", "Pt", "Pt", "Pt", "Pt", "Pt", "Pt", "Pt", "Pt", "Pt", "Pt", "Pt", "Pt", "Pt", "Pt", "Pt", "Pt", "Pt", "Pt", "Pt", "Sn", "Sn", "Sn", "Sn", "Sn", "Sn", "Sn"], "positions_A": [[8.301, -27.192, 20.738], [8.294, -25.123, 22.508], [8.328, -25.162, 18.948], [6.544, -24.081, 20.689], [6.562, -22.057, 22.507], [6.511, -22.009, 18.852], [4.817, -21.01, 20.731], [4.799, -18.965, 22.494], [4.736, -19.04, 18.888], [13.57, -30.176, 20.715], [13.647, -28.17, 22.535], [13.642, -28.164, 18.902], [11.892, -27.144, 20.734], [11.858, -25.092, 22.509], [11.806, -25.101, 18.94], [10.061, -24.065, 20.734], [10.068, -22.036, 22.537], [10.068, -22.041, 18.903], [8.317, -21.028, 20.7], [8.292, -18.98, 22.489], [8.387, -18.996, 18.89], [6.545, -17.964, 20.648], [6.552, -15.948, 22.491], [6.518, -15.853, 18.893], [4.766, -14.934, 20.733], [4.737, -12.812, 22.456], [4.745, -12.836, 19.05], [15.398, -27.157, 20.7], [15.38, -25.125, 22.509], [15.448, -25.106, 18.854], [13.631, -24.099, 20.689], [13.623, -22.064, 22.496], [13.567, -22.094, 18.857], [11.842, -21.092, 20.716], [11.915, -18.97, 22.454], [11.892, -18.967, 19.053], [10.057, -17.934, 20.73], [10.084, -15.907, 22.51], [10.064, -15.971, 18.853], [8.314, -14.897, 20.701], [8.311, -12.879, 22.538], [8.32, -12.877, 18.904], [6.608, -11.81, 20.715], [6.558, -9.788, 22.497], [6.613, -9.821, 18.849], [4.756, -8.909, 20.671], [4.761, -6.787, 22.45], [4.775, -6.766, 19.059], [15.289, -20.946, 20.672], [15.394, -18.987, 22.517], [15.396, -18.987, 18.643], [13.751, -17.91, 20.672], [13.618, -15.914, 22.498], [13.619, -15.848, 18.849], [11.845, -14.911, 20.691], [11.874, -12.873, 22.506], [11.886, -12.825, 18.955], [0.09, -0.023, 16.144], [1.231, -5.841, 16.224], [2.598, -11.373, 16.162], [6.74, -7.368, 16.154], [3.724, -16.996, 16.182], [8.107, -13.119, 16.231], [9.209, -18.893, 16.242], [0.52, -13.297, 16.23], [3.384, -3.715, 16.23], [4.634, -9.352, 16.164], [7.167, -20.896, 16.182], [6.067, -15.198, 16.243], [10.204, -11.079, 16.142], [-0.907, -7.779, 16.153], [9.985, -21.703, 16.23], [0.573, -2.917, 16.138], [1.869, -8.599, 16.163], [4.438, -19.764, 16.242], [3.263, -14.191, 16.153], [7.335, -10.193, 16.227], [8.829, -15.958, 16.186], [1.002, -16.193, 16.054], [4.033, -6.509, 16.079], [5.361, -12.284, 16.076], [9.603, -8.331, 16.055], [6.57, -17.951, 16.023], [10.878, -14.004, 16.055], [-0.302, -10.546, 16.078], [8.341, -22.036, 13.881], [11.375, -12.405, 13.881], [0.253, -8.902, 13.881], [4.55, -4.962, 13.881], [1.517, -14.594, 13.881], [5.814, -10.653, 13.881], [7.078, -16.345, 13.881], [10.49, -20.066, 13.881], [1.138, -1.24, 13.881], [2.401, -6.932, 13.881], [4.929, -18.315, 13.881], [3.665, -12.624, 13.881], [7.962, -8.683, 13.881], [9.226, -14.375, 13.881], [7.71, -19.191, 13.881], [10.743, -9.559, 13.881], [-0.379, -6.056, 13.881], [2.149, -17.44, 13.881], [0.885, -11.748, 13.881], [5.182, -7.808, 13.881], [6.446, -13.499, 13.881], [-1.264, -13.718, 13.965], [1.769, -4.086, 13.965], [3.033, -9.778, 13.965], [7.33, -5.838, 13.965], [4.297, -15.469, 13.965], [8.594, -11.529, 13.965], [9.858, -17.221, 13.965], [6.066, -19.556, 11.646], [9.1, -9.924, 11.646], [10.364, -15.615, 11.646], [2.275, -2.481, 11.646], [-0.758, -12.113, 11.646], [3.539, -8.172, 11.646], [4.803, -13.864, 11.646], [8.215, -17.585, 11.646], [9.479, -23.277, 11.646], [0.126, -4.451, 11.646], [2.654, -15.834, 11.646], [1.39, -10.143, 11.646], [5.687, -6.202, 11.646], [6.951, -11.894, 11.646], [5.435, -16.71, 11.646], [8.468, -7.078, 11.646], [9.732, -12.77, 11.646], [-0.126, -14.959, 11.646], [10.996, -18.461, 11.646], [2.907, -5.327, 11.646], [4.171, -11.018, 11.646], [8.847, -20.431, 11.63], [11.88, -10.799, 11.63], [0.758, -7.297, 11.63], [3.286, -18.68, 11.63], [2.022, -12.988, 11.63], [6.319, -9.048, 11.63], [7.583, -14.74, 11.63], [3.792, -17.075, 9.411], [6.825, -7.443, 9.411], [8.089, -13.134, 9.411], [0.0, 0.0, 9.411], [9.352, -18.826, 9.411], [1.264, -5.692, 9.411], [2.528, -11.383, 9.411], [5.94, -15.104, 9.411], [7.204, -20.796, 9.411], [10.237, -11.164, 9.411], [0.379, -13.353, 9.411], [-0.885, -7.662, 9.411], [3.412, -3.721, 9.411], [4.676, -9.413, 9.411], [3.16, -14.229, 9.411], [6.193, -4.597, 9.411], [7.457, -10.289, 9.411], [9.984, -21.672, 9.411], [8.721, -15.98, 9.411], [0.632, -2.846, 9.411], [1.896, -8.537, 9.411], [6.572, -17.95, 9.379], [9.605, -8.318, 9.379], [10.869, -14.01, 9.379], [1.011, -16.199, 9.379], [-0.253, -10.508, 9.379], [4.044, -6.567, 9.379], [5.308, -12.259, 9.379], [1.517, -14.594, 7.203], [4.55, -4.962, 7.203], [5.814, -10.653, 7.203], [8.341, -22.036, 7.203], [7.078, -16.345, 7.203], [11.375, -12.405, 7.203], [0.253, -8.902, 7.203], [3.665, -12.624, 7.203], [4.929, -18.315, 7.203], [7.962, -8.683, 7.203], [10.49, -20.066, 7.203], [9.226, -14.375, 7.203], [1.138, -1.24, 7.203], [2.401, -6.932, 7.203], [0.885, -11.748, 7.203], [2.149, -17.44, 7.203], [5.182, -7.808, 7.203], [7.71, -19.191, 7.203], [6.446, -13.499, 7.203], [10.743, -9.559, 7.203], [-0.379, -6.056, 7.203], [4.297, -15.469, 7.0], [7.33, -5.838, 7.0], [8.594, -11.529, 7.0], [-1.264, -13.718, 7.0], [9.858, -17.221, 7.0], [1.769, -4.086, 7.0], [3.033, -9.778, 7.0]]}, "structure_after_dft": {"cell_A": [[-1.769, -15.323, 0.0], [12.386, -9.194, 0.0], [0.0, 0.0, 29.538]], "symbols": ["Mo", "Te", "Te", "Mo", "Te", "Te", "Mo", "Te", "Te", "Mo", "Te", "Te", "Mo", "Te", "Te", "Mo", "Te", "Te", "Mo", "Te", "Te", "Mo", "Te", "Te", "Mo", "Te", "Te", "Mo", "Te", "Te", "Mo", "Te", "Te", "Mo", "Te", "Te", "Mo", "Te", "Te", "Mo", "Te", "Te", "Mo", "Te", "Te", "Mo", "Te", "Te", "Mo", "Te", "Te", "Mo", "Te", "Te", "Mo", "Te", "Te", "Pt", "Pt", "Pt", "Pt", "Pt", "Pt", "Pt", "Pt", "Pt", "Pt", "Pt", "Pt", "Pt", "Pt", "Pt", "Pt", "Pt", "Pt", "Pt", "Pt", "Pt", "Sn", "Sn", "Sn", "Sn", "Sn", "Sn", "Sn", "Pt", "Pt", "Pt", "Pt", "Pt", "Pt", "Pt", "Pt", "Pt", "Pt", "Pt", "Pt", "Pt", "Pt", "Pt", "Pt", "Pt", "Pt", "Pt", "Pt", "Pt", "Sn", "Sn", "Sn", "Sn", "Sn", "Sn", "Sn", "Pt", "Pt", "Pt", "Pt", "Pt", "Pt", "Pt", "Pt", "Pt", "Pt", "Pt", "Pt", "Pt", "Pt", "Pt", "Pt", "Pt", "Pt", "Pt", "Pt", "Pt", "Sn", "Sn", "Sn", "Sn", "Sn", "Sn", "Sn", "Pt", "Pt", "Pt", "Pt", "Pt", "Pt", "Pt", "Pt", "Pt", "Pt", "Pt", "Pt", "Pt", "Pt", "Pt", "Pt", "Pt", "Pt", "Pt", "Pt", "Pt", "Sn", "Sn", "Sn", "Sn", "Sn", "Sn", "Sn", "Pt", "Pt", "Pt", "Pt", "Pt", "Pt", "Pt", "Pt", "Pt", "Pt", "Pt", "Pt", "Pt", "Pt", "Pt", "Pt", "Pt", "Pt", "Pt", "Pt", "Pt", "Sn", "Sn", "Sn", "Sn", "Sn", "Sn", "Sn"], "positions_A": [[8.264, -27.206, 20.721], [8.288, -25.12, 22.475], [8.325, -25.171, 18.94], [6.541, -24.047, 20.662], [6.555, -22.056, 22.51], [6.501, -21.996, 18.815], [4.836, -21.03, 20.71], [4.789, -18.966, 22.451], [4.712, -19.057, 18.884], [13.532, -30.158, 20.699], [13.641, -28.178, 22.538], [13.636, -28.178, 18.868], [11.914, -27.17, 20.717], [11.847, -25.097, 22.474], [11.792, -25.107, 18.94], [10.053, -24.036, 20.714], [10.061, -22.031, 22.53], [10.069, -22.035, 18.869], [8.308, -21.06, 20.68], [8.281, -18.987, 22.449], [8.403, -19.003, 18.882], [6.54, -17.964, 20.604], [6.55, -15.95, 22.454], [6.508, -15.83, 18.888], [4.74, -14.953, 20.717], [4.735, -12.807, 22.42], [4.742, -12.819, 19.068], [15.36, -27.153, 20.686], [15.374, -25.131, 22.512], [15.457, -25.122, 18.833], [13.652, -24.123, 20.666], [13.63, -22.08, 22.472], [13.571, -22.108, 18.837], [11.834, -21.128, 20.697], [11.906, -18.981, 22.42], [11.898, -18.982, 19.073], [10.047, -17.91, 20.714], [10.071, -15.908, 22.517], [10.04, -15.977, 18.83], [8.33, -14.884, 20.689], [8.294, -12.878, 22.536], [8.304, -12.874, 18.874], [6.63, -11.797, 20.695], [6.555, -9.766, 22.47], [6.606, -9.804, 18.825], [4.698, -8.942, 20.663], [4.745, -6.783, 22.414], [4.743, -6.771, 19.08], [15.278, -20.891, 20.663], [15.385, -18.99, 22.567], [15.382, -18.986, 18.64], [13.794, -17.941, 20.667], [13.588, -15.922, 22.478], [13.593, -15.858, 18.83], [11.806, -14.929, 20.67], [11.864, -12.871, 22.475], [11.878, -12.823, 18.957], [0.024, 0.01, 16.127], [1.095, -5.793, 16.223], [2.407, -11.308, 16.166], [6.661, -7.376, 16.145], [3.616, -16.914, 16.199], [7.999, -13.1, 16.23], [9.107, -18.895, 16.256], [0.549, -13.43, 16.223], [3.422, -3.825, 16.229], [4.692, -9.553, 16.165], [7.146, -21.005, 16.189], [6.131, -15.293, 16.263], [10.228, -11.151, 16.13], [-0.862, -7.864, 16.143], [10.047, -21.617, 16.228], [0.642, -2.863, 16.119], [2.023, -8.453, 16.172], [4.476, -19.666, 16.26], [3.318, -14.113, 16.139], [7.454, -10.12, 16.214], [8.954, -15.903, 16.206], [0.952, -16.211, 16.043], [4.051, -6.533, 16.1], [5.342, -12.275, 16.094], [9.65, -8.358, 16.043], [6.571, -17.955, 16.031], [10.887, -13.941, 16.048], [-0.288, -10.536, 16.096], [8.341, -22.036, 13.882], [11.375, -12.405, 13.882], [0.253, -8.902, 13.882], [4.55, -4.962, 13.882], [1.517, -14.594, 13.882], [5.814, -10.653, 13.882], [7.078, -16.345, 13.882], [10.49, -20.066, 13.882], [1.138, -1.24, 13.882], [2.401, -6.932, 13.882], [4.929, -18.315, 13.882], [3.665, -12.624, 13.882], [7.962, -8.683, 13.882], [9.226, -14.375, 13.882], [7.71, -19.191, 13.882], [10.743, -9.559, 13.882], [-0.379, -6.056, 13.882], [2.149, -17.44, 13.882], [0.885, -11.748, 13.882], [5.182, -7.808, 13.882], [6.446, -13.499, 13.882], [-1.264, -13.718, 13.949], [1.769, -4.086, 13.949], [3.033, -9.778, 13.949], [7.33, -5.838, 13.949], [4.297, -15.469, 13.949], [8.594, -11.529, 13.949], [9.858, -17.221, 13.949], [6.066, -19.556, 11.662], [9.1, -9.924, 11.662], [10.364, -15.615, 11.662], [2.275, -2.481, 11.662], [-0.758, -12.113, 11.662], [3.539, -8.172, 11.662], [4.803, -13.864, 11.662], [8.215, -17.585, 11.662], [9.479, -23.277, 11.662], [0.126, -4.451, 11.662], [2.654, -15.834, 11.662], [1.39, -10.143, 11.662], [5.687, -6.202, 11.662], [6.951, -11.894, 11.662], [5.435, -16.71, 11.662], [8.468, -7.078, 11.662], [9.732, -12.77, 11.662], [-0.126, -14.959, 11.662], [10.996, -18.461, 11.662], [2.907, -5.327, 11.662], [4.171, -11.018, 11.662], [8.847, -20.431, 11.625], [11.88, -10.799, 11.625], [0.758, -7.297, 11.625], [3.286, -18.68, 11.625], [2.022, -12.988, 11.625], [6.319, -9.048, 11.625], [7.583, -14.74, 11.625], [3.792, -17.075, 9.43], [6.825, -7.443, 9.43], [8.089, -13.134, 9.43], [0.0, 0.0, 9.43], [9.352, -18.826, 9.43], [1.264, -5.692, 9.43], [2.528, -11.383, 9.43], [5.94, -15.104, 9.43], [7.204, -20.796, 9.43], [10.237, -11.164, 9.43], [0.379, -13.353, 9.43], [-0.885, -7.662, 9.43], [3.412, -3.721, 9.43], [4.676, -9.413, 9.43], [3.16, -14.229, 9.43], [6.193, -4.597, 9.43], [7.457, -10.289, 9.43], [9.984, -21.672, 9.43], [8.721, -15.98, 9.43], [0.632, -2.846, 9.43], [1.896, -8.537, 9.43], [6.572, -17.95, 9.358], [9.605, -8.318, 9.358], [10.869, -14.01, 9.358], [1.011, -16.199, 9.358], [-0.253, -10.508, 9.358], [4.044, -6.567, 9.358], [5.308, -12.259, 9.358], [1.517, -14.594, 7.209], [4.55, -4.962, 7.209], [5.814, -10.653, 7.209], [8.341, -22.036, 7.209], [7.078, -16.345, 7.209], [11.375, -12.405, 7.209], [0.253, -8.902, 7.209], [3.665, -12.624, 7.209], [4.929, -18.315, 7.209], [7.962, -8.683, 7.209], [10.49, -20.066, 7.209], [9.226, -14.375, 7.209], [1.138, -1.24, 7.209], [2.401, -6.932, 7.209], [0.885, -11.748, 7.209], [2.149, -17.44, 7.209], [5.182, -7.808, 7.209], [7.71, -19.191, 7.209], [6.446, -13.499, 7.209], [10.743, -9.559, 7.209], [-0.379, -6.056, 7.209], [4.297, -15.469, 7.018], [7.33, -5.838, 7.018], [8.594, -11.529, 7.018], [-1.264, -13.718, 7.018], [9.858, -17.221, 7.018], [1.769, -4.086, 7.018], [3.033, -9.778, 7.018]]}}], "notes_on_the_results": {"notes": ["the sheet is chemically bound, by over 1 J/m², so mixed states may lie in its gap, and the barriers only say where the free sheet's edges would lie"]}, "run_times": ["starting structure from the learned potential PET-MAD, 2 runs (169 to 197 atoms): 99 to 112 s each on 16 vCPUs (AMD EPYC).", "r²SCAN+rVV10 relaxation in our DFT code, 2 runs (169 to 197 atoms): 6,221 to 6,473 s each on 60 vCPUs (Intel Xeon).", "r²SCAN+rVV10 single point in our DFT code, 2 runs (169 to 197 atoms): 305 to 668 s each on 60 vCPUs (AMD EPYC, Intel Xeon).", "r²SCAN+rVV10 single points on the whole and its two parts in our DFT code, 2 runs (169 to 197 atoms): 762 to 919 s each on 60 vCPUs (AMD EPYC)."]}